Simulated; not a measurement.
{"formula": "RbSr2NbO5", "space_group": "Immm", "property": "relaxed structure and formation energy", "method": {"name": "r²SCAN", "program": "dft", "known_error": "On oxides and halides in our tests, it missed measured formation enthalpies by 0.07 eV per atom and volumes by 1% on average. Its competing phases and elements may have used any of our builds. Put on one zero, their energies agreed within 0.13 meV per atom in nine of ten, but about one magnetic run in fifty ended in another state."}, "notes": ["A learned potential took the relaxation's first steps, and DFT finished it. No distortion of lower symmetry was looked for, except any that an order of spins or orbitals brings, so the crystal may be unstable against one.", "The hull is built from a list of measured and predicted phases of these elements, in the same method. Most of those were relaxed by a learned potential and then loosely by DFT, which in a few left the potential's cell as it was.", "In our tests the cohesive energies of 22 transition metals missed by 0.4 eV per atom on average, and a compound carries its elements' errors in proportion.", "A label such as O1 counts that element's sites, in the structure's order.", "The formation energy is relative to bcc Rb, fcc Sr (ferromagnetic in r²SCAN, unlike the real metal; the moments lower that metal by about 8 meV per Sr atom), bcc Nb and O₂ molecules.", "Our list of phases has no other structure of this formula, so none was compared.", "In a wide-gap oxide of Ti, V, Nb, Ta, Mo or W, the gap in r²SCAN is typically 0 to 15% below the measured edge of absorption, by our tests."], "values": {"formation_energy_eV_per_atom": -2.906, "energy_above_hull_meV_per_atom": 6, "cohesive_energy_eV_per_atom": 5.68, "band_gap_eV": 3.3, "gap_is_direct": false, "least_direct_gap_eV": 3.36, "density_g_per_cm3": 4.97, "volume_Å3_per_atom": 16.1, "magnetic_order": "none", "dimensions_of_bonding": 3, "is_polar": false, "nearest_neighbours_Å": {"Nb–O": 2.0, "Sr–O": 2.47, "Rb–O": 3.08}, "neighbours": {"Rb": "10 O (8 at 3.08 and 2 at 3.14 Å)", "Sr": "7 O (2 at 2.47, 1 at 2.55 and 4 at 2.65 Å)", "Nb": "6 O (4 at 2.00 and 2 at 2.02 Å) [NbO₆ octahedron, angles 84 to 96°]", "O1": "2 Nb at 2.02 Å (180° apart), 2 Sr at 2.55 Å and 2 Rb at 3.14 Å", "O2": "1 Nb at 2.00 Å, 3 Sr (1 at 2.47 and 2 at 2.65 Å) and 2 Rb at 3.08 Å"}, "shortest_distances_of_other_pairs_Å": {"Sr–Nb": 3.25, "Rb–Nb": 3.73, "Rb–Sr": 3.76, "Sr–Sr": 3.78}, "lowest_mixture_of_other_formulas": [{"formula": "Sr6Nb2O11", "space_group": "P1", "share_of_atoms": 0.704, "formation_energy_eV_per_atom": -3.145, "structure_is_from": "Alexandria"}, {"formula": "Rb3NbO4", "space_group": "Pnma", "share_of_atoms": 0.296, "formation_energy_eV_per_atom": -2.359, "structure_is_from": "Alexandria"}], "energy_above_that_mixture_meV_per_atom": 6}, "structure": {"cell": {"a": 4.03, "b": 6.279, "c": 11.45}, "sites": [["Rb", "2a", 0, 0, 0], ["Sr", "4j", 0.5, 0, 0.277], ["Nb", "2c", 0.5, 0.5, 0], ["O", "2d", 0.5, 0, 0.5], ["O", "8l", 0, 0.214, 0.3708]], "relaxed_in": "r²SCAN", "before_relaxation": {"source": "a guess, made by putting other elements into another crystal's structure, and relaxing or resizing it with learned potentials", "space_group": "Immm", "cell": {"a": 4.041, "b": 6.277, "c": 11.454}, "sites": [["Rb", "2a", 0, 0, 0], ["Sr", "4j", 0.5, 0, 0.2772], ["Nb", "2c", 0.5, 0.5, 0], ["O", "2d", 0.5, 0, 0.5], ["O", "8l", 0, 0.2137, 0.3705]]}}, "notes_on_the_results": {"notes": ["Through its 7 O, Sr shares faces with 2 Nb, edges with 6 Sr, and corners with 1 Sr and 2 Nb. Through its 6 O, Nb shares faces with 4 Sr, and corners with 4 Sr and 2 Nb (Nb–O–Nb 180°). That count leaves out Rb.", "The relaxed crystal is itself among the listed phases, one built by analogy with a form of RbSr₂BiO₅.", "No moments survive from a start with parallel spins.", "The band gap is indirect, from a point near k = (0.2, 0, 1) to Γ. The least direct gap lies at Γ. Here k is in the reciprocal axes of the conventional cell."]}, "run_times": {"relaxation_and_ground_state": ["The learned potential PET-MAD, first guess at the structure, which DFT may not use (9 atoms): 13 s on 4 vCPUs (AMD EPYC).", "r²SCAN single point, 2 runs (9 atoms): 6 s (72 k-points, spin-polarised) and 19 s (300 k-points) on 4 vCPUs.", "r²SCAN relaxation (9 atoms, 72 k-points, 5 steps): 13 s on 4 vCPUs (Intel Xeon).", "r²SCAN single point with band energies, 2 runs (9 atoms, 72 k-points): 6 s (bands at 23 k-points) and 10 s (bands at 97 k-points) on 4 vCPUs (AMD EPYC).", "Together these used 4.5 vCPU-minutes."]}}